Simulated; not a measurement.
{"formula": "Cs3SrCd2Cl9", "space_group": "P-3m1", "property": "orbital make-up of the electronic states", "method": {"name": "r²SCAN+rVV10, with Löwdin's projections of the states", "program": "our DFT code", "known_error": "In our tests on 61 crystals, our DFT code and VASP agreed within 0.05 eV on a centre and 1 point on a share nine times in ten, but another choice of orbitals often changes a share by 10 to 60% of itself, and typically moves a centre by 0.1 eV, or by 0.3 for an early metal's d and 0.7 for a metal's p."}, "notes": ["Our DFT code projects the states on free atoms' orbitals, made orthogonal by Löwdin's method, and our own script averages over energy, so counts and shares are approximate.", "A shell's centre is the mean energy of the middle 80% of its filled states, over all its element's atoms, and its marks are the means around their 10% and 90% points. Its count includes its share of the bonds, so a formally empty shell has one too.", "In our tests against measurement (in arXiv:1505.05245 and arXiv:2007.11150), r²SCAN put the d states of Zn and Cd 1.6 to 3.2 eV too high.", "Energies are from the valence-band top, and states are counted down to −17 eV. A shell may have gaps between its marks, so its centre is a mean and needn't be a level. Weight in a distant band can pull a mark far out, and the centre too.", "The shares of the highest filled and the lowest empty state are means over any states that are degenerate with them. Those within 0.3 eV can differ, since a flatter band nearby can outweigh that state.", "The empty d shell of Sr is projected on for the shares, and not for the counts.", "The empty d shell of Cs isn't projected on, so the other atoms' shares take in part of that weight.", "The d shell of Sr is wide enough to take in part of the neighbours' states, so its weight in the filled states can be too high.", "These states are calculated without spin–orbit coupling, which would split Cs 5p.", "The remaining notes are on the crystal's structure and ground state.", "The gap of a halide in r²SCAN+rVV10 is typically 25 to 35% too narrow, by our tests."], "caution": "Some of these results are doubtful; see the notes after them.", "values": {"filled_shells": {"Cs 5p": {"electrons_per_atom": 6.0, "centre_eV": -5.91, "lower_mark_eV": -6.0, "upper_mark_eV": -5.8}, "Cd 4d": {"electrons_per_atom": 10.0, "centre_eV": -6.37, "lower_mark_eV": -6.6, "upper_mark_eV": -5.8}, "Cl 3p": {"electrons_per_atom": 5.8, "centre_eV": -0.99, "lower_mark_eV": -2.6, "upper_mark_eV": -0.3}}, "shares_within_0.3_eV_of_the_valence_band_top_percent": {"Cl 3p": 96, "Cd 4d": 3, "the rest": 1}, "shares_within_0.3_eV_of_the_conduction_band_bottom_percent": {"Cl 3p": 12, "the rest": 88}, "shares_of_the_highest_filled_state_percent": {"Cl 3p": 92, "Cd 4d": 7, "the rest": 1}, "shares_of_the_lowest_empty_state_percent": {"Cl 3p": 8, "the rest": 91}}, "structure": {"cell": {"a": 7.548, "c": 9.287}, "sites": [["Cs", "1a", 0, 0, 0], ["Cs", "2d", "1/3", "2/3", 0.3265], ["Sr", "1b", 0, 0, 0.5], ["Cd", "2d", "1/3", "2/3", 0.8428], ["Cl", "3e", 0.5, 0, 0], ["Cl", "6i", 0.1731, 0.8269, 0.6779]], "relaxed_in": "r²SCAN+rVV10", "starting_structure": "a calculated one from the Alexandria database"}, "ground_state": {"method": "r²SCAN+rVV10", "program": "our DFT code", "energy_above_hull_meV_per_atom": 13, "magnetic_order": "none"}, "notes_on_the_results": {"notes": ["The highest energy at which Cs 5p holds most of the states is −5.79 eV, and the next band begins 1.65 eV above that.", "The rest of the states lies in shells that aren't named, such as most elements' outer s, or in no orbital, as between the atoms. At the conduction-band bottom it is so large that the named shells are a poor description. Most metals' empty p shells aren't projected on, so their neighbours' counts and shares take in part of that weight."]}, "run_times": {"this_property": ["Our DFT code, r²SCAN+rVV10 single point with density of states, 2 runs (15 atoms, 48 k-points, 486-point k-mesh for the density of states): 24 to 25 s each on 16 vCPUs (Intel Xeon).", "Of these, the runs added for the analysis of the shells (methods run: r²SCAN+rVV10) used 6.7 vCPU-minutes.", "Of these, the runs added for the analysis of the band edges (methods run: r²SCAN+rVV10) used 6.4 vCPU-minutes.", "A calculation may also rest on runs that weren't added for it."]}}